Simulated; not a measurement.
{"formula": "K2Cu5Te5", "space_group": "Cmcm", "property": "relaxed structure and formation energy", "method": {"name": "r²SCAN+rVV10", "program": "dft", "known_error": "On compounds with a large volume per atom in our tests, it missed measured formation enthalpies by 0.06 eV per atom and volumes by 1.7% on average. Its competing phases and elements may have used any of our builds. Put on one zero, their energies agreed within 0.13 meV per atom in nine of ten, but about one magnetic run in fifty ended in another state."}, "notes": ["A learned potential took the relaxation's first steps, and DFT finished it. No distortion of lower symmetry was looked for, except any that an order of spins or orbitals brings, so the crystal may be unstable against one.", "The values with spin–orbit coupling rest on a further run, with no atom moved. All the others leave it out.", "The hull is built from a list of measured and predicted phases of these elements, in the same method. Most of those were relaxed by a learned potential and then loosely by DFT, which in a few left the potential's cell as it was.", "In our tests the cohesive energies of 22 transition metals missed by 0.4 eV per atom on average, and a compound carries its elements' errors in proportion.", "The states at the Fermi level are averaged over about 0.1 eV.", "A label such as Cu1 counts that element's sites, in the structure's order.", "The formation energy is relative to bcc K, fcc Cu and trigonal Te.", "Our list of phases has no other structure of this formula, so none was compared."], "structure": {"cell": {"a": 4.074, "b": 15.88, "c": 18.612}, "sites": [["K", "8f", 0, 0.0157, 0.1179], ["Cu", "4c", 0, 0.8223, 0.25], ["Cu", "8f", 0, 0.2253, 0.5439], ["Cu", "8f", 0, 0.2975, 0.1476], ["Te", "4c", 0, 0.4183, 0.25], ["Te", "8f", 0, 0.3069, 0.6666], ["Te", "8f", 0, 0.3715, 0.0218]], "relaxed_in": "r²SCAN+rVV10", "before_relaxation": {"source": "a calculated one from the Materials Project", "space_group": "Cmcm", "cell": {"a": 4.108, "b": 16.067, "c": 18.739}, "sites": [["K", "8f", 0, 0.0175, 0.118], ["Cu", "4c", 0, 0.8242, 0.25], ["Cu", "8f", 0, 0.2254, 0.5425], ["Cu", "8f", 0, 0.2988, 0.1483], ["Te", "4c", 0, 0.4185, 0.25], ["Te", "8f", 0, 0.3038, 0.6667], ["Te", "8f", 0, 0.3704, 0.0223]]}}, "values": {"formation_energy_eV_per_atom": -0.423, "energy_above_hull_meV_per_atom": 0, "cohesive_energy_eV_per_atom": 3.34, "band_gap_eV": 0.0, "states_at_fermi_level_per_eV_per_atom": 0.19, "unenhanced_sommerfeld_coefficient_mJ_per_K2_per_mol_of_atoms": 0.44, "density_g_per_cm3": 5.7, "volume_Å3_per_atom": 25.09, "magnetic_order": "none", "formation_energy_with_spin_orbit_eV_per_atom": -0.419, "band_gap_with_spin_orbit_eV": 0.0, "states_at_fermi_level_with_spin_orbit_per_eV_per_atom": 0.2, "dimensions_of_bonding": 3, "is_polar": false, "nearest_neighbours_Å": {"Cu–Te": 2.54, "K–Te": 3.55}, "neighbours": {"K": "8 Te (4 at 3.55, 2 at 3.59 and 2 at 3.76 Å) [KTe₈ cube]", "Cu1": "4 Te (2 at 2.54 and 2 at 2.57 Å) and 4 Cu at 2.82 Å", "Cu2": "4 Te (2 at 2.58, 1 at 2.62 and 1 at 2.63 Å) and 4 Cu (2 at 2.73 and 2 at 2.83 Å) [CuTe₄ tetrahedron, angles 88 to 117°]", "Cu3": "4 Te (1 at 2.62, 2 at 2.65 and 1 at 2.70 Å) and 4 Cu (2 at 2.82 and 2 at 2.83 Å) [CuTe₄ tetrahedron, angles 100 to 114°]", "Te1 and Te3": "4 Cu at 2.54 to 2.70 Å and 4 K at 3.55 to 3.76 Å", "Te2": "4 Cu (1 at 2.57, 1 at 2.63 and 2 at 2.65 Å), 1 Te at 3.10 Å and 2 K at 3.59 Å"}, "shortest_distances_of_other_pairs_Å": {"K–Cu": 3.93}, "lowest_mixture_of_other_formulas": [{"formula": "KCu2Te2", "space_group": "I4/mmm", "share_of_atoms": 0.833, "formation_energy_eV_per_atom": -0.491, "structure_is_by_analogy": true}, {"formula": "CuTe", "space_group": "Pmmn", "share_of_atoms": 0.167, "formation_energy_eV_per_atom": -0.069, "structure_is_from": "the Materials Project"}], "energy_above_that_mixture_meV_per_atom": -2}, "notes_on_the_results": {"notes": ["Through its 4 Te, each Cu shares edges with 4 Cu, and corners with 4 Cu (Cu–Te–Cu 90 to 106°). That count leaves out K.", "The relaxed crystal is itself among the listed phases, one from the Materials Project, and the Materials Project or the COD lists a sample in its space group.", "No lower state came from starting with parallel spins."]}, "run_times": {"relaxation_and_ground_state": ["The learned potential PET-MAD, first guess at the structure, which DFT may not use (24 atoms): 12 s on 4 vCPUs (Intel Xeon).", "r²SCAN+rVV10 single point, 5 runs (24 atoms): from 39 s (54 k-points, light settings) to 6.5 min (54 k-points, spin-polarised, light settings) on 4 vCPUs, summing to 11 min.", "r²SCAN+rVV10 relaxation (24 atoms, 80 k-points, 6 steps): 2.2 min on 4 vCPUs (Intel Xeon 6975P-C).", "r²SCAN+rVV10 single point with band energies (24 atoms, 96 k-points, bands at 112 k-points): 51 s on 16 vCPUs (AMD EPYC).", "r²SCAN+rVV10 single point with density of states (24 atoms, 40 k-points, 320-point k-mesh for the density of states): 62 s on 4 vCPUs (AMD EPYC 9R45).", "r²SCAN+rVV10+SOC single point with density of states (24 atoms, 40 k-points, 320-point k-mesh for the density of states): 6 s on one H100 GPU.", "Together these used 72 vCPU-minutes and 6 s of an H100."]}}